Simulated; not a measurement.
{"formula": "PbGaTaO5", "space_group": "C2/c", "property": "Bader charges", "method": {"name": "r²SCAN, with Bader's analysis of the density", "program": "our DFT code", "known_error": "In our tests on over 100 crystals, our DFT code's and VASP's mean charges of an element differed by 0.01 e in the median, and by about 0.3 e at most, in perchlorates, where our DFT code's match a calculation with all the electrons."}, "notes": ["A Bader charge is not an oxidation state: in a salt it's usually smaller, and in an alloy it also counts how the atoms share the space.", "Our own script averages the atoms' charges, and gives any maximum of the density on a bond between two like atoms of a non-metal or metalloid to those atoms.", "The values leave out spin–orbit coupling.", "The remaining notes are on the crystal's structure and ground state.", "In a wide-gap oxide of Ti, V, Nb, Ta, Mo or W, the gap in r²SCAN is typically 0 to 15% below the measured edge of absorption, by our tests.", "With spin–orbit coupling a gap in r²SCAN is usually too narrow, so it needn't be nearer the real one than the gap without."], "values": {"mean_charges_e": {"Pb": 1.49, "Ga": 1.96, "Ta": 3.06, "O": -1.3}, "mean_basin_volumes_Å3": {"Pb": 21.2, "Ga": 8.9, "Ta": 8.9, "O": 14.4}}, "structure": {"cell": {"a": 6.983, "b": 9.288, "c": 7.516, "beta": 114.39}, "sites": [["Pb", "4e", 0, 0.3277, 0.25], ["Ga", "4e", 0, 0.6856, 0.25], ["Ta", "4a", 0, 0, 0], ["O", "4e", 0, 0.0612, 0.25], ["O", "8f", 0.0946, 0.2002, 0.6013], ["O", "8f", 0.2043, 0.4377, 0.9111]], "relaxed_in": "r²SCAN", "starting_structure": "a calculated one from the Alexandria database"}, "ground_state": {"method": "r²SCAN", "program": "our DFT code", "energy_above_hull_meV_per_atom": 22, "magnetic_order": "none"}, "run_times": {"this_property": ["Our DFT code, r²SCAN single point with Bader charges (16 atoms, 175 k-points): 14 s on 16 vCPUs (Intel Xeon)."]}}